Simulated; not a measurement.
{"step": "SiBr2N(CH3)2* → N(CH3)2* + SiBr2*", "face": "C54-TiSi₂(131)", "about": "Part of a network of reactions for the thermal atomic layer deposition of TiSi2 on itself. The slab was cut from the crystal at rev-vdW-DF2's lattice (a = 4.805, b = 8.267, c = 8.541 Å), and is 7.5 Å thick, with its lowest 50% of atoms held and Si and Ti outermost. In rev-vdW-DF2 its surface energy is 10% above that of the lowest face that was tried, (111), at chemical potentials midway between those of the film's equilibria with its two neighbouring solids. In rev-vdW-DF2's tests of this slab with Cl, CO and an adatom, a finer k-mesh than the energies' moved an energy of adsorption by up to 0.01 eV (0.8%), a wider cell (where the site was the same) by 0.008 eV (0.5%), and more held layers by 0.01 eV (0.7%), where the percentages are of those energies' mean size. By rev-vdW-DF2's static energies this ending would take up more Si even at the film's Si-poor limit, so a lone fragment here binds to a face that would probably be partly covered. The film is taken to be this form of the crystal, though it may grow in another, or be amorphous.", "method": "Plane-wave PAW DFT in our DFT code. rev-vdW-DF2 made the structures and vibrations, from starts that learned potentials proposed, and r²SCAN+rVV10, optB88-vdW and RPBE are single points on those structures. optB88-vdW is close kin to rev-vdW-DF2, so their agreement shows little, and RPBE has no dispersion, so it binds large fragments too weakly. A star marks what is adsorbed. Each fragment is alone in its cell on a clean face, where a film that grows is crowded and rough. Energies are electronic, with no zero-point energy unless they say so. The slab is Ti24Si48, with its lowest 36 atoms held, in a cell of 1.11 nm² by 25 Å, with a dipole correction. Its k-mesh is 2×2 shifted for structures and 3×3 shifted for energies, which are extrapolated from a Gaussian smearing of 0.2 eV. Each energy had a search for lower electronic states. rev-vdW-DF2's also tested for a magnet, and the other methods have spin only where it found one. Wavenumbers are with the slab held still, so by the reduced mass the stretch of a bond to one of its atoms is too low, by up to about half where that atom is much the lighter. Reactants and products are each at their lowest found, and apart, from runs that aren't among those timed here. Atoms count as bonded within 1.22 times the sum of their covalent radii plus 0.1 Å, and hollows of different stacking aren't told apart.", "search": "The learned potential PET-MAD began 18 scans and 40 guesses with the bonds half made, and refined the lowest, which it also tried at 24 other places. Another learned potential climbed from 32 copies of the lowest tops. DFT tried 1 of the lowest paths, and a lower one may exist. Moves between sites and conformers are taken to be faster than the step. One calculator jumped between all these structures, which is the likely cause of any warning on its trajectory's energy.", "known_errors": ["Against 15 barriers of small molecules on Ru, Rh, Ir and NiAl, derived from measurements (three are those of functionals that match molecular beams, one of them RPBE), the mean absolute error was 0.41 eV (46% of the mean size) in rev-vdW-DF2, 0.50 (55%) in r²SCAN+rVV10, 0.35 (39%) in optB88-vdW and 0.16 (18%) in RPBE. On average rev-vdW-DF2 put the 7 from the gas 0.56 eV (77%) too low, the 5 splittings on the surface 0.29 eV (31%) too low and the 3 recombinations 0.28 eV (22%) too high. In rev-vdW-DF2, 29 differences between them of over 0.2 eV (0.87 on average) were 58% off, and 86% had the right sign. So rev-vdW-DF2 missed our pass mark (0.2 eV and 25%, with differences under 50% off and 85% right in sign). RPBE met it. Trends between faces are barely tested. No measured case had a halogen, a precursor or a large ligand, or was on Mo or a silicide.", "A random 162 steps were searched again on PET-MAD alone, about three times as hard and from another seed. In rev-vdW-DF2 its top was over 0.1 eV lower (about 14% of a typical barrier) in 24, and that much higher in 11. Only 10 of the lower ones were converged saddles that lead to the products, and those were at most 0.5 eV lower.", "As a test of the program alone, VASP made r²SCAN+rVV10 single points on the same structures for 1099 steps of smaller fragments without spin. Its barriers differed from our DFT code's by a mean 0.004 eV (0.6% of their mean size), and by at most 0.03."], "outcome": "On the lowest proposed path DFT couldn't converge this step's saddle, so the barrier is only an estimate, which may be too high or too low. The top is no stationary point: DFT relaxed it with its reacting coordinates held where PET-MAD's path was highest, and with springs on any other bond within the adsorbate that was about to part. ", "in_rev-vdW-DF2": {"apart": {"SiBr2N(CH3)2*": "Si to 1 Si and 1 Ti; Br to 1 Ti (×2)", "N(CH3)2*": "N to 1 Ti"}, "at_the_top": {"bonds_to_the_slab_Å": {"N5–Ti(s)": [1.93], "Si10–Ti(s)": [2.46], "Si10–Si(s)": [2.47], "Br12–Ti(s)": [2.58]}, "own_bonds_Å": {"C1–N5": 1.46, "N5–C6": 1.46, "Si10–Br11": 2.26, "Si10–Br12": 2.77}, "bader_charge_e": -0.98, "bader_charges_e": {"C1": 0.32, "N5": -1.1, "C6": 0.33, "Si10": 0.61, "Br11": -0.62, "Br12": -0.54}, "work_function_eV": {"clean": 4.38, "with_it": 4.6}, "d_band_centre_of_the_bonded_atoms_when_clean_eV": 1.04, "largest_move_of_a_slab_atom_Å": 0.24, "wavenumbers_cm-1": "71i 19 39 53 62 65 83 91 117 158 161 172 182 213 282 333 437 512 924 1023 1044 1094 1103 1211 1377 1401 1406 1422 1423 1442 2864 2868 2908 2916 2996 3006", "structure_Å": "C1 0.00 0.00 2.86; H2 0.09 1.02 3.29; H3 0.89 -0.20 2.25; H4 0.00 -0.72 3.70; N5 -1.23 -0.12 2.09; C6 -2.37 0.13 2.96; H7 -3.32 -0.06 2.45; H8 -2.33 -0.53 3.85; H9 -2.37 1.18 3.32; Si10 -1.13 -3.72 1.72; Br11 -0.77 -4.75 3.69; Br12 -3.77 -3.17 2.37; Ti(s) -1.20 -0.32 0.17; Ti(s) -0.30 -3.33 -0.56; Si(s) -2.42 -4.75 -0.13; Ti(s) -4.83 -3.55 0.06"}}, "notes": ["SiBr2* has no energy, as it relaxed to SiBr* + Br*.", "Past the top further bonds part, to give N(CH3)2* + SiBr* + Br*, so the path doesn't end at the equation's products, and any backward rate follows only from detailed balance."], "doubts": ["Some of these results are doubtful; see the notes after them."], "notes_on_the_results": {"doubts": ["SiBr2N(CH3)2* is 0.25 eV higher in rev-vdW-DF2 in the lowest pose found with no bond past the usual limit."]}, "run_times": ["a search for a fragment's poses with the learned potential PET-MAD (84 atoms): 845 s on 16 vCPUs (AMD EPYC).", "a search for a step's saddles with the learned potential PET-MAD (84 atoms): 1,053 s on 16 vCPUs (AMD EPYC).", "rev-vdW-DF2 search for a saddle and its ends in our DFT code, with the learned potential PET-MAD choosing the steps, 2 runs (84 atoms): 314 to 3,494 s each on 16 vCPUs (AMD EPYC, Intel Xeon).", "rev-vdW-DF2 relaxation of a slab in our DFT code (72 atoms): 31 s on 16 vCPUs (AMD EPYC).", "rev-vdW-DF2 single point on a slab in our DFT code, with a search for lower electronic states, 3 runs (72 to 84 atoms): 14 to 344 s each on 16 vCPUs (AMD EPYC, Intel Xeon).", "r²SCAN+rVV10 single point on a slab in our DFT code, with a search for lower electronic states, 2 runs (72 to 84 atoms): 104 to 198 s each on 16 vCPUs (AMD EPYC, Intel Xeon).", "optB88-vdW single point on a slab in our DFT code, with a search for lower electronic states, 2 runs (72 to 84 atoms): 31 to 40 s each on 16 vCPUs (AMD EPYC).", "RPBE single point on a slab in our DFT code, with a search for lower electronic states, 2 runs (72 to 84 atoms): 31 to 40 s each on 16 vCPUs (AMD EPYC, Intel Xeon).", "searches for saddles and their ends with a learned potential, and not DFT (84 atoms): 33 s on one shared H100.", "rev-vdW-DF2 force constants of an adsorbate by finite differences in our DFT code, 2 runs (84 atoms): 391 to 606 s each on 16 vCPUs (AMD EPYC)."]}